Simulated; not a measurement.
{"formula": "Zr6CoGa2", "space_group": "P-62m", "property": "surface energy and work function", "of": {"face": "(1 1 -2 0)", "terminations": ["Zr, with 2 Zr at 0.35 Å beneath it as cut", "2 Zr, with CoGa2 at 0.97 Å beneath it as cut"]}, "method": {"name": "r²SCAN on a slab", "program": "dft", "known_error": "In our r²SCAN tests on four faces of Fe and Ni, work functions were 0.25 to 1.0 eV too low, and Fe's mean surface energy matched measurement; other magnets' are untested."}, "notes": ["The slab was started in the crystal's magnetic order, and no other was tried at the face.", "The surface stress is rough: in our test on one face of a metal, it went from 0.8 to 1.9 N/m with the mesh and the thickness.", "The cut breaks 21.9 Zr–Zr (3.20 to 3.24 Å), 17.5 Zr–Ga (2.91 to 3.00 Å) and 2.2 Zr–Co (3.17 Å) bonds per nm², for the two new faces together.", "The slab's two sides differ, so its energy and stress are their means, and any pair of numbers is in the order of the terminations.", "The slab is bare and stoichiometric. A learned potential (PET-OMat) chose its cut and starting positions, from which r²SCAN relaxed it, with its middle held. A reconstruction may have been missed, and no other thickness was tried.", "The remaining notes are on the crystal's structure and ground state.", "r²SCAN puts the magnetic metals Cr, Fe and Co too low in energy beside many of their compounds, so one that has been made can seem unstable, most of all where that element is among its competing phases."], "caution": "The crystal's structure or ground state is in some doubt; see the notes after the results.", "values": {"mean_surface_energy_J_per_m2": 1.68, "work_function_eV": [3.62, 3.42], "mean_tensile_surface_stress_averaged_over_directions_N_per_m": 1.1, "outer_atoms_move_out_from_slab_middle_A": [{"Zr": -0.06}, {"Zr": -0.13}]}, "structure": {"cell": {"a": 7.83, "c": 3.362}, "sites": [["Zr", "3f", 0.4049, 0, 0], ["Zr", "3g", 0.7523, 0, 0.5], ["Co", "1a", 0, 0, 0], ["Ga", "2d", "1/3", "2/3", 0.5]], "relaxed_in": "r²SCAN", "starting_structure": "a calculated one from the Materials Project", "slab": {"atoms": 27, "thickness_A": 11.7, "surface_cell": {"a": 3.36, "b": 13.56, "gamma": 90.0}}}, "ground_state": {"method": "r²SCAN", "program": "dft", "energy_above_hull_meV_per_atom": 11, "magnetic_order": "ferromagnetic", "kind_of_order_is_decided_in_this_method": false}, "notes_on_the_results": {"notes": ["The remaining notes are on the crystal's structure and ground state.", "The magnetic order is undecided, since the lowest states are too close to rank with confidence. DFT often gives a metal weak moments that the real one lacks, so this one's may not be real."]}, "run_times": {"this_property": ["The learned potential PET-OMat, first guess at the structure, which DFT may not use (9 atoms): 8 s on 4 vCPUs (AMD EPYC).", "The learned potential PET-OMat, screening and relaxations of candidate slabs, 3 runs (at most 96 atoms): from 27 s (1 face) to 2.5 min (8 faces) on 16 vCPUs, summing to 3.6 min.", "r²SCAN relaxation in a fixed cell, 3 runs (spin-polarised, cell with vacuum): from 95 s (18 atoms, 55 k-points, 5 steps) to 3.1 min (36 atoms, 25 k-points, 6 steps) on 16 vCPUs (AMD EPYC), summing to 6.6 min.", "r²SCAN single point, 6 runs (spin-polarised): from 40 s (9 atoms, 980 k-points) to 3.4 min (27 atoms, 68 k-points, cell with vacuum) on 16 vCPUs (AMD EPYC), summing to 14 min.", "Together these used 6.3 vCPU-hours.", "These runs were for 3 cuts of its faces together."]}}